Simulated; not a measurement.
{"formula": "K2CuCl3F", "space_group": "Amm2", "property": "magnetic ground state among collinear orders", "method": {"name": "r²SCAN+rVV10", "program": "dft", "known_error": "On insulators without a U in our tests, it told rightly whether a magnet has a net moment or is an antiferromagnet in 124 of 135, missed measured ordered moments by 0.4 μB on average, and gave an order to 9 of 22 that really have none. Its competing phases and elements may have used any of our builds. Put on one zero, their energies agreed within 0.13 meV per atom in nine of ten, but about one magnetic run in fifty ended in another state."}, "notes": ["The moments are spins alone, and a site's is that within a sphere whose radius is about 0.4 of its atom's shortest bond.", "A label such as Cl1 counts that element's sites, in the structure's order.", "Without a U, the gap in r²SCAN+rVV10 of a compound with moments on an open d shell can be several times too narrow."], "caution": "Some of these results are doubtful; see the notes after them.", "values": {"magnetic_order": "antiferromagnetic", "kind_of_order_is_decided_in_this_method": true, "net_moment_μB_per_formula_unit": 0.0, "site_moments_μB": {"Cu": [0.59, -0.59], "Cl1": [0.1, -0.1], "Cl2": [0.08, -0.08], "F": [0.07, -0.07]}, "list_of_orders": [{"order": "the ground state's order (spins opposed in all of the Cu–Cu pairs at 3.80 Å and all at 6.75 Å)", "energy_meV_per_magnetic_atom": -9.7}, {"order": "spins opposed in none of the Cu–Cu pairs at 3.80 Å and all at 6.75 Å", "energy_meV_per_magnetic_atom": -9.0}, {"order": "spins opposed in all of the Cu–Cu pairs at 3.80 Å and half at 6.75 Å", "energy_meV_per_magnetic_atom": -6.3}, {"order": "spins opposed in none of the Cu–Cu pairs at 3.80 Å and half at 6.75 Å", "energy_meV_per_magnetic_atom": -5.5}, {"order": "parallel spins", "energy_meV_per_magnetic_atom": 0}]}, "structure": {"cell": {"a": 3.803, "b": 8.826, "c": 10.217}, "sites": [["K", "4d", 0, 0.2169, 0], ["Cu", "2b", 0.5, 0, 0.2523], ["Cl", "2b", 0.5, 0, 0.4704], ["Cl", "4e", 0.5, 0.2556, 0.2476], ["F", "2b", 0.5, 0, 0.0644]], "relaxed_in": "r²SCAN+rVV10", "starting_structure": "a calculated one, made by putting other elements into a structure from the Materials Project or the Crystallography Open Database and relaxing it with the learned potential PET-OMat"}, "ground_state": {"method": "r²SCAN+rVV10", "program": "dft", "energy_above_hull_meV_per_atom": 52}, "notes_on_the_results": {"notes": ["By their coarse meshes of k-points, the list's energies can be several meV off.", "Spins are opposed in all of the Cu–Cu pairs at 3.80 Å. The spins form alternating (102) layers, 3.1 Å apart.", "This is the lowest state found from seven collinear starts. The list's distances and energies, per Cu, are from rougher runs with fewer k-points, on the structure relaxed from parallel spins. With the full k-points, and relaxed only where that promised a gain, this state lies 9.7 meV per Cu below parallel spins. Relaxing this order promised next to no gain, so its structure is the one to which the parallel start relaxed. The list leaves out further states, from −0.8 up."]}}